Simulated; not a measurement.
{"subject": "Diffusion of one Mn adatom on Mg(0001)", "series": ["Adatoms on Mg(0001), in which the adatom changes", "Mn adatoms on metals' close-packed faces, in which the substrate's metal changes"], "substrate": "The cell has Mg₆₄ and one adatom, in 12.71 × 12.71 Å at 60°, and is 23.2 Å high. It was cut from the hcp crystal (a = 3.177 Å in r²SCAN+rVV10, and r²SCAN+rVV10's c/a of 1.618), with close-packed rows along x, and its lowest 32 atoms are held. The clean slab was relaxed in each semilocal method, also from one random shake, which found nothing lower by over 0.02 eV. No other reconstruction was tried, whatever the real face does.", "method": {"r²SCAN+rVV10": "Plane-wave PAW in the DFT code, with a cutoff of 510 eV (the middle of a smooth one), 3 × 3 k-points centred on Γ, Gaussian smearing of 0.15 eV extrapolated to zero, and a dipole correction. Spin is collinear, with a free moment. Each site and saddle is converged to 0.03 eV/Å on DFT's own forces, and each saddle's DFT curvature along its path is negative or nearly zero, unless a doubt says otherwise. Forces had an SCF tolerance of 1e-6 eV an atom, which is looser than the default. Each energy had the default, and the program's search for lower electronic states.", "PBEsol": "Converged in the same way at its own lattice constant (-0.0%), with a cutoff of 420 eV. r²SCAN+rVV10's points didn't give its barriers, so it had a search of its own, from those paths.", "RPBE": "Converged in the same way at its own lattice constant (+1.7%), with a cutoff of 420 eV. r²SCAN+rVV10's points didn't give its barriers, so it had a search of its own, from those paths.", "search": "The learned potential PET-OMat-S v1.0.0, corrected to this case's 15 r²SCAN+rVV10 points, proposed the structures. From 6 unlike places it found 3 sites and traced 2 paths between sites, and 6 exchanges with one surface atom, of which DFT followed the lowest if it came within about 0.6 eV of the hops. Every energy here is DFT's, but which sites a saddle joins, and the stability of each point in other directions, rest on that corrected potential. An exchange that DFT didn't follow can still end far below the adatom's lowest site.", "left_out": "The energies have no zero-point or thermal part, and no spin–orbit coupling. The cell is neutral, and the surface has no defects but those named."}, "known_errors": ["Against 87 measured barriers on flat faces, mostly of metals, r²SCAN+rVV10's median error is 26% (0.08 eV), more often too high than too low, which misses our mark of 20%. Between cases that share an adatom or a substrate and differ by over 0.1 eV, it has the right order in 169 of 186 pairs, with a mean error of 47% of the mean difference. The measurements have errors too, and those of different laboratories sometimes differ severalfold. On the 67 that all three have, the median errors are 25% in r²SCAN+rVV10, 26% in PBEsol and 19% in RPBE.", "Against 26 measured adsorption energies of metal atoms, nearly all on metals, r²SCAN+rVV10's median error is 26% (0.53 eV; always guessing the measured median gives 15%), and it binds too strongly in 21. That misses our mark of 10%.", "A harder search from other starts, begun on another potential, was made for 24 random cases of this sort. It changed none of 31 barriers by over 0.03 eV, and 2 more had a value in only one of the searches. Rearranged structures are only met by chance, and it met one over 0.1 eV below the usual search's lowest in 1 of those cases. In one its lowest site was 1.6 eV (20%) higher.", "In 15 random cases on flat metals, two more layers with a finer k-mesh and more vacuum changed barriers by a mean of 0.01 eV (2% of their mean size) and at most 0.03 eV, and adsorption energies by a mean of 0.04 eV (1% or less of their mean size) and at most 0.14 eV. In 1 case the larger cell gave no barrier. In one more the two cells' lowest sites were unlike structures, 2.8 eV apart.", "In 11 random cases on flat metals, a wider cell changed barriers by a mean of 0.01 eV (3% of their mean size) and at most 0.07 eV, and adsorption energies by a mean of 0.04 eV (1% of their mean size) and at most 0.11 eV. In one more the two cells' lowest sites were unlike structures, 1.1 eV apart."], "meanings": "An adsorption energy is from the clean slab and the free atom, and is negative where the atom binds. A barrier for hopping is the highest saddle on the lowest route that was found from the adatom's lowest site to a copy of it, less that site's energy. A structure counts as rearranged, and not as a site, if an atom of the slab has left its place, or if the adatom lies over 2 Å below where it would touch the slab from above (by covalent radii).", "energies_eV": {"barrier for hopping, in the easiest direction": {"r²SCAN+rVV10": 0.015, "PBEsol": 0.025, "RPBE": 0.011}, "adsorption energy": {"r²SCAN+rVV10": -1.472, "PBEsol": -1.751, "RPBE": -1.245}}, "agreement_between_methods": ["The barrier for hopping spans 0.014 eV among these 3 methods, or 82% of their mean size.", "The adsorption energy spans 0.506 eV among these 3 methods, or 34% of their mean size.", "They agree on the sign of each energy that more than one of them gives."], "rates_per_second": {"about": "At 25, 100, 250 and 400 °C, for crossing one copy of that saddle from the site that its barrier counts from, by transition-state theory with no tunnelling or recrossing. Every method takes r²SCAN+rVV10's prefactors, which treat the adatom alone, on a held slab, as a quantum harmonic oscillator. The prefactors haven't been checked against measurements, and an error of 0.1 eV in a barrier changes a rate 49-fold at 25 °C and 5.6-fold at 400 °C.", "hopping, in the easiest direction": {"prefactor": "1.5e12, 1.5e12, 1.5e12, 1.5e12 (from vibrations of 1.7, 1.9 and 3.3 THz at the site, and 2.1 and 3.3 THz across the saddle)", "note": "The barrier is under 3 kT from 25 °C in r²SCAN+rVV10, PBEsol and RPBE. The motion is then no longer by separate hops, and the rate is only a scale.", "r²SCAN+rVV10": "8.6e11, 9.7e11, 1.1e12, 1.2e12", "PBEsol": "5.8e11, 7.1e11, 8.9e11, 1.0e12", "RPBE": "1.0e12, 1.1e12, 1.2e12, 1.3e12", "fastest_over_slowest": "1.7, 1.5, 1.4, 1.3"}}, "routes_in_r²SCAN+rVV10": {"barrier for hopping, in the easiest direction": "Routes of this height span the whole plane. On the corrected potential one of them has 4 moves, of 0.8, 1.0, 1.1 and 0.7 Å, and advances by (-3.2, 0.0) Å."}, "sites_and_saddles_in_r²SCAN+rVV10": {"lowest site": {"place": "an fcc hollow (above no atom of the second layer)", "nearest_neighbours_A": "1 Mg at 2.86, 1 Mg at 2.89, 1 Mg at 2.91", "height_over_the_clean_slab's_outermost_atom_A": 2.05, "most_displaced_atom_of_the_slab": "Mg, by 0.17 Å", "adatom's_Hirshfeld_moment_muB": 5.01, "cell's_moment_muB": 4.79, "change_in_the_work_function_eV": -0.22, "atoms_around_the_adatom_A": "Mn 0.00 0.00 0.00; Mg 1.55 0.94 -2.21; Mg -0.09 -1.89 -2.18; Mg -1.71 0.93 -2.16; Mg 3.06 -1.83 -2.02; Mg -0.09 3.64 -2.03"}, "saddle of the hop": {"energy_over_the_lowest_site_eV": 0.015, "place": "0.3 Å from an hcp hollow (above an atom of the second layer)", "nearest_neighbours_A": "2 Mg at 2.84, 1 Mg at 2.95", "height_over_the_clean_slab's_outermost_atom_A": 2.03, "most_displaced_atom_of_the_slab": "Mg, by 0.19 Å", "adatom's_Hirshfeld_moment_muB": 4.97, "cell's_moment_muB": 4.7, "change_in_the_work_function_eV": -0.22, "adatom's_rough_share_of_the_motion_along_the_path": 0.79, "atoms_around_the_adatom_A": "Mn 0.00 0.00 0.00; Mg 1.67 -0.68 -2.20; Mg -1.67 -0.68 -2.20; Mg 0.00 2.10 -2.08; Mg 0.00 -3.35 -1.98; Mg 3.16 2.08 -2.02; Mg -3.17 2.08 -2.02"}, "other site 1": {"energy_over_the_lowest_site_eV": 0.0, "place": "a bridge", "nearest_neighbours_A": "2 Mg at 2.80, 1 Mg at 3.17", "height_over_the_clean_slab's_outermost_atom_A": 1.98, "most_displaced_atom_of_the_slab": "Mg, by 0.26 Å", "adatom's_Hirshfeld_moment_muB": 4.97, "cell's_moment_muB": 4.68, "change_in_the_work_function_eV": -0.22, "atoms_around_the_adatom_A": "Mn 0.00 0.00 0.00; Mg -1.71 0.16 -2.21; Mg 1.71 0.16 -2.20; Mg 0.00 -2.51 -1.93; Mg 0.00 2.80 -1.88; Mg -3.18 -2.61 -1.99; Mg 3.19 -2.61 -1.99"}}, "in_the_other_searches": {"PBEsol": {"lowest site": {"place": "a bridge", "nearest_neighbours_A": "2 Mg at 2.70, 1 Mg at 3.10, 1 Mg at 3.11", "size_of_the_adatom's_moment_muB": 4.47}, "saddle of the easiest hop": {"place": "an fcc hollow (above no atom of the second layer)", "nearest_neighbours_A": "1 Mg at 2.76, 1 Mg at 2.77, 1 Mg at 2.78", "size_of_the_adatom's_moment_muB": 4.52}}, "RPBE": {"lowest site": {"place": "a bridge", "nearest_neighbours_A": "2 Mg at 2.78, 1 Mg at 3.20, 1 Mg at 3.29", "size_of_the_adatom's_moment_muB": 4.59}, "saddle of the easiest hop": {"place": "0.4 Å from an fcc hollow (above no atom of the second layer)", "nearest_neighbours_A": "2 Mg at 2.82, 1 Mg at 2.98", "size_of_the_adatom's_moment_muB": 4.62}}}, "clean_surface": {"work_function_eV": {"r²SCAN+rVV10": 3.96, "PBEsol": 3.86, "RPBE": 3.73}}, "free_atom": {"moment_muB": {"r²SCAN+rVV10": 5.0, "PBEsol": 5.0, "RPBE": 5.0}}, "run_times": ["r²SCAN+rVV10 relaxation of a bulk metal in the DFT code (2 atoms): 15 s on 8 vCPUs (AMD EPYC).", "r²SCAN+rVV10 relaxation of a clean slab (64 atoms): 142 s on 16 vCPUs (AMD EPYC).", "search for sites and paths on the learned potential PET-OMat-S v1.0.0 (65 atoms): 175 s on 8 vCPUs (AMD EPYC).", "r²SCAN+rVV10 single points that steer the search in the DFT code, 4 runs (65 atoms): 11 to 21 s each on one H100.", "search for sites and paths on the learned potential PET-OMat-S v1.0.0, corrected to the DFT points so far, 8 runs (65 atoms): 78 to 338 s each on 8 vCPUs (AMD EPYC, Intel Xeon).", "r²SCAN+rVV10 points that settle a minimum, and its search for lower states, in the DFT code, 3 runs (65 atoms): 28 to 29 s each on one H100.", "r²SCAN+rVV10 points that settle a saddle, and its search for lower states, in the DFT code, 2 runs (65 atoms): 36 to 39 s each on one H100.", "r²SCAN+rVV10 single point of a clean slab, with the search for lower states, in the DFT code (64 atoms): 244 s on 16 vCPUs (AMD EPYC).", "r²SCAN+rVV10 states of a free atom in the DFT code (1 atoms): 39 s on 8 vCPUs (AMD EPYC).", "r²SCAN+rVV10 single points for the adatom's vibrations in the DFT code, 2 runs (65 atoms): 31 to 50 s each on one H100.", "PBEsol relaxation of a bulk metal in the DFT code (2 atoms): 7 s on 8 vCPUs (AMD EPYC).", "PBEsol relaxation of a clean slab, 2 runs (64 atoms): 26 to 138 s each on 16 vCPUs (AMD EPYC, Intel Xeon).", "PBEsol single point of a clean slab, with the search for lower states, in the DFT code (64 atoms): 162 s on 16 vCPUs (Intel Xeon).", "PBEsol states of a free atom in the DFT code (1 atoms): 10 s on 8 vCPUs (AMD EPYC).", "PBEsol points that settle a minimum, and its search for lower states, in the DFT code, 3 runs (65 atoms): 27 to 43 s each on one H100.", "PBEsol points that settle a saddle, and its search for lower states, in the DFT code, 2 runs (65 atoms): 36 to 57 s each on one H100.", "PBEsol single points that steer the search in the DFT code, 2 runs (65 atoms): 16 to 17 s each on one H100.", "RPBE relaxation of a bulk metal in the DFT code (2 atoms): 7 s on 8 vCPUs (AMD EPYC).", "RPBE relaxation of a clean slab, 2 runs (64 atoms): 17 to 274 s each on 16 vCPUs (AMD EPYC, Intel Xeon).", "RPBE single point of a clean slab, with the search for lower states, in the DFT code (64 atoms): 136 s on 16 vCPUs (AMD EPYC).", "RPBE states of a free atom in the DFT code (1 atoms): 13 s on 8 vCPUs (AMD EPYC).", "RPBE points that settle a minimum, and its search for lower states, in the DFT code, 3 runs (65 atoms): 23 to 31 s each on one H100.", "RPBE points that settle a saddle, and its search for lower states, in the DFT code, 2 runs (65 atoms): 26 to 31 s each on one H100.", "RPBE single points that steer the search in the DFT code, 2 runs (65 atoms): 12 to 15 s each on one H100."]}